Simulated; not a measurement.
{"formula": "La8P3Te4Se", "space_group": "R-3m", "property": "relaxed structure and formation energy", "method": {"name": "r²SCAN+rVV10", "program": "dft"}, "notes": ["A learned potential took the relaxation's first steps, and DFT finished it. No distortion of lower symmetry was looked for, except any that an order of spins or orbitals brings, so the crystal may be unstable against one.", "The values with spin–orbit coupling rest on a further run, with no atom moved. All the others leave it out.", "The hull is built from a list of measured and predicted phases of these elements, in the same method. Most of those were relaxed by a learned potential and then loosely by DFT, which in a few left the potential's cell as it was.", "The states at the Fermi level are averaged over about 0.1 eV.", "A label such as La1 counts that element's sites, in the structure's order.", "Our list of phases has no other structure of this formula, so none was compared."], "structure": {"cell": {"a": 8.736, "c": 22.228}, "sites": [["La", "6c", 0, 0, 0.2385], ["La", "18h", 0.1623, 0.8377, 0.0939], ["P", "9d", 0.5, 0, 0.5], ["Te", "3a", 0, 0, 0], ["Te", "9e", 0.5, 0, 0], ["Se", "3b", 0, 0, 0.5]], "relaxed_in": "r²SCAN+rVV10", "before_relaxation": {"source": "a calculated one from the Alexandria database", "space_group": "R-3m", "cell": {"a": 8.745, "c": 22.329}, "sites": [["La", "6c", 0, 0, 0.2383], ["La", "18h", 0.1624, 0.8376, 0.0941], ["P", "9d", 0.5, 0, 0.5], ["Te", "3a", 0, 0, 0], ["Te", "9e", 0.5, 0, 0], ["Se", "3b", 0, 0, 0.5]]}}, "values": {"formation_energy_eV_per_atom": -1.96, "energy_above_hull_meV_per_atom": 0, "cohesive_energy_eV_per_atom": 5.53, "band_gap_eV": 0.0, "states_at_fermi_level_per_eV_per_atom": 0.39, "unenhanced_sommerfeld_coefficient_mJ_per_K2_per_mol_of_atoms": 0.91, "density_g_per_cm3": 6.08, "volume_Å3_per_atom": 30.61, "magnetic_order": "none", "formation_energy_with_spin_orbit_eV_per_atom": -1.957, "band_gap_with_spin_orbit_eV": 0.0, "states_at_fermi_level_with_spin_orbit_per_eV_per_atom": 0.39, "dimensions_of_bonding": 3, "is_polar": false, "nearest_neighbours_Å": {"La–P": 2.97, "La–Se": 3.05, "La–Te": 3.22}, "neighbours": {"La1": "3 P at 2.99 Å and 3 Te at 3.29 Å [LaP₃Te₃ octahedron, angles 83 to 94°]", "La2": "2 P at 2.97 Å, 1 Se at 3.05 Å and 3 Te (1 at 3.22 and 2 at 3.30 Å) [LaP₂SeTe₃ octahedron, angles 83 to 95°]", "P": "6 La (4 at 2.97 and 2 at 2.99 Å)", "Te1": "6 La at 3.22 Å", "Te2": "6 La (2 at 3.29 and 4 at 3.30 Å)", "Se": "6 La at 3.05 Å"}, "lowest_mixture_of_other_formulas": [{"formula": "La2PTe", "space_group": "R-3m", "share_of_atoms": 0.531, "formation_energy_eV_per_atom": -1.913, "structure_is_from": "Alexandria"}, {"formula": "La6PTe5", "space_group": "C2/m", "share_of_atoms": 0.281, "formation_energy_eV_per_atom": -1.871, "structure_is_from": "Alexandria"}, {"formula": "La3PSe2", "space_group": "C2/m", "share_of_atoms": 0.188, "formation_energy_eV_per_atom": -2.187, "structure_is_by_analogy": true}], "energy_above_that_mixture_meV_per_atom": -7}, "notes_on_the_results": {"notes": ["Through its 3 P and 3 Te, La1 shares edges with 12 La, and corners with 6 La (La–P/Te–La 180°). Through its 2 P, 3 Te and 1 Se, La2 shares edges with 12 La, and corners with 6 La (La–P/Se/Te–La 180°).", "The formation energy is relative to double hcp La, black P (measured enthalpies usually start from red P or else from white P, which lies higher), trigonal Te and trigonal Se.", "No lower state came from starting with parallel or opposed spins."], "on_the_method": {"known_error": "On compounds with a large volume per atom in our tests, it missed measured formation enthalpies by 0.06 eV per atom and volumes by 1.7% on average. Its competing phases and elements may have used any of our builds. Put on one zero, their energies agreed within 0.13 meV per atom in nine of ten, but about one magnetic run in fifty ended in another state."}}, "run_times": {"relaxation_and_ground_state": ["The learned potential PET-MAD, first guess at the structure, which DFT may not use (16 atoms): 11 s on 4 vCPUs (AMD EPYC).", "r²SCAN+rVV10 single point, 2 runs (16 atoms): 16 s (4×4×4 k-mesh, light settings) and 28 s (25 k-points, spin-polarised) on 4 vCPUs (AMD EPYC).", "r²SCAN+rVV10 single point, 9 runs: from 9 s to 37 s (both of those: 16 atoms, 4×4×4 k-mesh, spin-polarised, light settings) on 16 vCPUs (AMD EPYC), summing to 2.5 min.", "r²SCAN+rVV10 relaxation (16 atoms, 108 k-points, 4 steps): 17 s on 16 vCPUs (AMD EPYC).", "r²SCAN+rVV10 single point with band energies (16 atoms, 98 k-points, bands at 60 k-points): 17 s on 16 vCPUs (AMD EPYC).", "r²SCAN+rVV10 single point with density of states (16 atoms, 50 k-points, 400-point k-mesh for the density of states): 20 s on 16 vCPUs (AMD EPYC).", "r²SCAN+rVV10+SOC single point with density of states (16 atoms, 50 k-points, 400-point k-mesh for the density of states): 58 s on 16 vCPUs (AMD EPYC).", "Together these used 74 vCPU-minutes."]}}